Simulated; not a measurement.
{"title": "HCl breaking the Ge–Ge chain bond of (*Ge)(*GeH)₂GeH, on Ge(110), with one H on each top Ge atom", "sort": "cleavage of a chain bond", "process": "chemical etching, by neutral molecules or atoms in a vacuum, with no ions, light or solvent", "equation": "(*Ge)(*GeH)₂GeH + HCl(g) → (*Ge)(*GeH)GeHCl + *GeH₂", "notation": "A star marks an atom that is bound to the rest of the solid, a dot a dangling bond, and (g) one molecule or atom in the gas.", "surface": "Ge(110), with one H on each top Ge atom.", "molecules": ["HCl, hydrogen chloride"], "series": [{"series": "A molecule breaks one of a surface atom's bonds (the proton's relay: none; the surface: Ge(110), with one H on each top Ge atom; the site: 1; the bond: to *GeH (a chain bond); the atom's end groups: H; the atom's bonds to the solid: 3)", "what_changes": "the etchant", "here": "HCl"}, {"series": "A molecule breaks one of a surface atom's bonds (the etchant: HCl; the proton's relay: none; the surface: Ge(110), with one H on each top Ge atom; the site: 1; the atom's end groups: H; the atom's bonds to the solid: 3; the kind of bond: one to the solid)", "what_changes": "the bond", "here": "to *GeH (a chain bond)"}, {"series": "A molecule breaks one of a surface atom's bonds (the etchant: HCl; the proton's relay: none; the surface: Ge(110), with one H on each top Ge atom; the site: 1; the bond: to *GeH (a chain bond); the atom's bonds to the solid: 3)", "what_changes": "the atom's end groups", "here": "H"}, {"series": "A molecule breaks one of a surface atom's bonds (the etchant: HCl; the proton's relay: none; the atom's end groups: H; the atom's bonds to the solid: 3; the kind of bond: one to the solid)", "what_changes": "the surface and its site, and where an atom has unlike bonds the one that breaks", "here": "Ge(110), with one H on each top Ge atom; site 1; (*Ge)(*GeH)₂GeH; bond to *GeH (a chain bond)"}], "method": {"slab": "The slab was cut from the bulk crystal, with 5 atomic layers and an H-capped back. The lowest layer and its H are held. For this record DFT relaxed all but the 24 held atoms of the slab's 84 (Ge₆₀H₂₄), in a periodic cell of 12.00 by 11.31 Å at 90° (1.36 nm²) that is 27.5 Å high. The cell's sides and the held atoms' places were set beforehand, with our DFT code, another plane-wave PAW code.", "dft": "Plane-wave PAW DFT in VASP 6.6.1, with a cutoff of 500 eV, a 2×2 mesh of k-points shifted from Γ by 0.5 and 0.5 of a step, Gaussian smearing of 0.01 eV and a dipole correction. Each gas is one molecule in a box, at the same cutoff. The PAW datasets are VASP's Cl_h, Ge_GW, Ge_d and H_GW, whose projectors are applied in real space on slabs. Of an element's two, the one with the d shell as valence is for its atoms in the bonds that the search named, those that leave, those bound to N, O or F before the step, and a gas's. Structures were converged on r²SCAN+rVV10's own forces, to 0.03 eV/Å unless a doubt says otherwise, by our optimiser, in which a learned potential only chooses the next point. Each energy is then a single point from a fresh start, with its total moment held at a whole number. Where a closed shell on a slab had orbitals that polarise easily, or a narrow gap, a start with opposed moments was tried too, and a triplet if that won, if the gap was narrow or, in r²SCAN+rVV10, if one atom had filled and empty levels close together. A molecule with a small gap was tried at other total moments. Other methods began from r²SCAN+rVV10's moments, and on a slab kept an open shell's total. The lowest state is given, and that search can miss a lower one. The values in HSE06-D3(BJ), rev-vdW-DF2 and RPBE are such single points on r²SCAN+rVV10's structures, and not those methods' own minima or saddles. RPBE has no dispersion term, so can put a state that dispersion binds, as it does a large adsorbed molecule, far too high. Short launches in RPBE start each run, seed its spins, and print the charges of r²SCAN+rVV10's orbitals, which they then hold still. Their energies and forces, of which VASP can warn, aren't used. HSE06's exact exchange is on VASP's coarser grid (PRECFOCK = Fast), which by an estimate puts about 1% of such cases off by 0.02 to 0.05 eV, or over 10% of a small value.", "search": "Paths were searched with the potential PET-MAD (PET-MAD-S 1.6, learned from r²SCAN without spin), with D3(BJ) added. From 2 choices of reacting atoms it relaxed 100 poses with the bonds half made, tried to climb from 6 of them to saddles, and drove the bonds from 10 other starts, and found 4 paths, repeats included. 3 of the lowest paths were then tried in DFT. The record gives one that runs downhill from the gas if there is one, and otherwise the lowest, preferring those without side reactions. Each saddle has a negative curvature in DFT, and was followed down on both sides. A lower path, or another reaction altogether, may exist. Any barrier between the gas and the path's start wasn't searched for in DFT. Beside those counts, a second search from 23 new starts, with another learned potential, offered DFT two further paths. The lowest product was also sought by a second search, from new starts.", "clusters": "A value “on a cluster” is the slab's in HSE06-D3(BJ), plus the named method's less HSE06-D3(BJ)'s on H15ClGe6, which is cut from each structure around the reacting atoms, with H on its 10 cut bonds. A gas is its own cluster. Those runs are PySCF's, all-electron and scalar-relativistic (X2C), with density fitting and no counterpoise correction. The functionals are in x2c-TZVPPall with added diffuse functions, and the VV10 and rVV10 terms are evaluated on densities that were converged without them. Whatever the cluster leaves out, such as most of a molecule's binding by dispersion, stays the hybrid's. As a test of the cut, the change from r²SCAN+rVV10 to HSE06-D3(BJ) in the barrier differs by 0.02 eV between cluster and slab, or 1% of that value. In six steps of deposition, ωB97M-V's values on a cluster lay a mean 0.07 eV (6%) from its values on the whole slab in our DFT code, mostly binding more, and 0.19 eV (25%) for one adsorption.", "zero_point_terms": "They are harmonic, from the vibrations of 12 atoms at and around the reacting bonds, with all the others held. DFT's are from central differences of 0.03 Å, which soften the turning of an X–H, so that a free H₂'s or HF's reads up to about 200i cm⁻¹. "}, "known_errors": ["Where 17 saddles from the same search were set against experiments, mostly for small molecules on silicon and metals, r²SCAN+rVV10's energy from the gas was off by 0.38 eV on average (70% of their mean size), and too low in 16. Against seven measured activation energies of eliminations from silanes, halodisilanes and germanes in the gas, r²SCAN+rVV10 with zero-point terms was off by 0.18 eV on average (8%), and missed our mark on the changes between like reactions (0.28 eV off, or about 100% of their mean size). On those molecules ωB97M-V (7%) and CCSD(T) (5%) met our marks. The highest step of one atom's removal didn't predict the measured activation energies of eight whole etches of Si and SiO₂, and missed our mark. Three of those, all by halogens or their atoms, had a stage for which no path to a stable product was found, and the other five were off by 0.8 eV on average (about 80%). These checks, and any counts of repeated searches, are from calculations in our DFT code, another code. The quickest 26 of 28 steps that were searched afresh in both codes had the same sort of outcome, though in one a search found only a part of the path. Their r²SCAN+rVV10 barriers and other energies differed by a mean 0.018 eV (under 2%), and by at most 0.05 eV but for two reaction energies (0.13 and 0.28 eV), whose searches probably found different products. The other 2 weren't compared.", "In a random 44 steps with a whole barrier, a harder search from another seed moved that by a mean 0.04 eV (3%), and lowered no highest saddle by over 0.05 eV, but in two it found only a barrier 0.3 or 0.5 eV (5 or 48%) higher. Of eight with a partial or stray path, it lowered one by 1.05 eV (75% of those barriers' mean). Of 11 with no barrier, it gave a saddle in one. ", "Energies are electronic ones, extrapolated to no smearing, with no zero-point, thermal or entropy terms and no spin–orbit coupling. They hold for this slab and coverage, and the slab's size wasn't varied for this case."], "reacting_bonds": {"mechanism_searched": "The reacting Ge atom gains Cl, and the Ge atom from which it parts gains H.", "site_and_mechanism": "directly", "bonds_to_form": ["Ge49–Cl85", "Ge55–H86"], "bonds_to_break": ["Cl85–H86", "Ge49–Ge55"]}, "outcome": "One saddle was found on the path.", "values": [{"quantity": "barrier", "definition": "The energy of the saddle less that of the path's start.", "eV": {"r²SCAN+rVV10": 1.92, "HSE06-D3(BJ)": 2.04, "rev-vdW-DF2": 1.78, "RPBE": 1.96, "ωB97M-V on a cluster": 2.16}, "agreement": "The slab's 3 methods with dispersion span 0.26 eV, or 14% of r²SCAN+rVV10's value.", "zero_point_term_to_add_eV": {"r²SCAN+rVV10": -0.06}}, {"quantity": "saddle's energy from the gas", "definition": "The energy of the saddle less that of the reactants apart. It's negative where the saddle lies below the gas's level.", "eV": {"r²SCAN+rVV10": 1.76, "HSE06-D3(BJ)": 1.86, "rev-vdW-DF2": 1.63, "RPBE": 1.99, "ωB97M-V on a cluster": 2.02}, "agreement": "The slab's 3 methods with dispersion agree on the sign, and span 0.23 eV, or 13% of r²SCAN+rVV10's value. RPBE, without dispersion, has the same sign as r²SCAN+rVV10.", "zero_point_term_to_add_eV": {"r²SCAN+rVV10": -0.03}}, {"quantity": "reverse barrier", "definition": "The energy of the saddle less that of the path's end.", "eV": {"r²SCAN+rVV10": 1.36, "HSE06-D3(BJ)": 1.47, "rev-vdW-DF2": 1.21, "RPBE": 1.02, "ωB97M-V on a cluster": 1.68}, "agreement": "The slab's 3 methods with dispersion span 0.26 eV, or 19% of r²SCAN+rVV10's value.", "zero_point_term_to_add_eV": {"r²SCAN+rVV10": -0.1}}, {"quantity": "largest rise", "definition": "Each method's own largest rise from one state to a later one, between the reactants and the products, among the states that it calculated. In r²SCAN+rVV10 it's from the path's start to the saddle.", "eV": {"r²SCAN+rVV10": 1.92, "HSE06-D3(BJ)": 2.04, "rev-vdW-DF2": 1.78, "RPBE": 1.99, "ωB97M-V on a cluster": 2.16}, "agreement": "The slab's 3 methods with dispersion span 0.26 eV, or 14% of r²SCAN+rVV10's value.", "zero_point_term_to_add_eV": {"r²SCAN+rVV10": -0.06}}, {"quantity": "adsorption energy", "definition": "The energy of the path's start less that of the reactants apart. It's negative where the gas binds, before it reacts. Only places near the reacting sites were searched.", "eV": {"r²SCAN+rVV10": -0.15, "HSE06-D3(BJ)": -0.18, "rev-vdW-DF2": -0.15, "RPBE": 0.04, "ωB97M-V on a cluster": -0.14}, "agreement": "The slab's 3 methods with dispersion agree on the sign, and span 0.03 eV, or 20% of r²SCAN+rVV10's value. RPBE, without dispersion, has the opposite sign to r²SCAN+rVV10.", "zero_point_term_to_add_eV": {"r²SCAN+rVV10": 0.03}}, {"quantity": "reaction energy", "definition": "The energy of the path's end less that of the reactants apart. It's negative where the step releases energy. The product is the minimum in which this path ends, and may not be the lowest.", "eV": {"r²SCAN+rVV10": 0.4, "HSE06-D3(BJ)": 0.39, "rev-vdW-DF2": 0.42, "RPBE": 0.97, "ωB97M-V on a cluster": 0.34}, "agreement": "The slab's 3 methods with dispersion agree on the sign, and span 0.03 eV, or 7% of r²SCAN+rVV10's value. RPBE, without dispersion, has the same sign as r²SCAN+rVV10.", "zero_point_term_to_add_eV": {"r²SCAN+rVV10": 0.06}}], "rate_constants": {"about": "log₁₀ of rates in s⁻¹ over one saddle at one site, by harmonic transition-state theory. Each takes its method's energies, and r²SCAN+rVV10's quantum vibrations of the atoms that the zero-point terms cover, with those under 50 cm⁻¹ raised to that. The spread is that of the methods with dispersion. It isn't the whole error, since tunnelling, other paths, anharmonic motion and the other atoms' entropy are left out. None is given where a barrier is too low for the theory, or from a molecule that the method binds by under 3kT. They haven't been checked against measurements, and aren't rates of growth or etching.", "tables": [{"of": "From the gas over the saddle. It's for a free site and an ideal gas at 1 Torr, and holds while adsorbed molecules mostly desorb again. None is given where they would mostly fill the site.", "rates": [{"celsius": 25, "log10_per_second": {"r²SCAN+rVV10": -26.0, "HSE06-D3(BJ)": -27.6, "rev-vdW-DF2": -23.7, "RPBE": -29.9, "ωB97M-V on a cluster": -30.4}, "spread_in_decades": 6.7}, {"celsius": 250, "log10_per_second": {"r²SCAN+rVV10": -13.3, "HSE06-D3(BJ)": -14.3, "rev-vdW-DF2": -12.0, "RPBE": -15.5, "ωB97M-V on a cluster": -15.8}, "spread_in_decades": 3.8}, {"celsius": 600, "log10_per_second": {"r²SCAN+rVV10": -6.4, "HSE06-D3(BJ)": -7.0, "rev-vdW-DF2": -5.7, "RPBE": -7.8, "ωB97M-V on a cluster": -7.9}, "spread_in_decades": 2.2}]}, {"of": "From the path's start over the saddle. The molecule can desorb instead, so this doesn't rank gases by how readily they react.", "rates": [{"celsius": 25, "log10_per_second": {"r²SCAN+rVV10": -19.2, "HSE06-D3(BJ)": -21.3, "rev-vdW-DF2": -16.9, "RPBE": null, "ωB97M-V on a cluster": -23.4}, "spread_in_decades": 6.5}, {"celsius": 250, "log10_per_second": {"r²SCAN+rVV10": null, "HSE06-D3(BJ)": -6.9, "rev-vdW-DF2": null, "RPBE": null, "ωB97M-V on a cluster": null}}]}, {"of": "Backwards from the path's end over the saddle.", "rates": [{"celsius": 25, "log10_per_second": {"r²SCAN+rVV10": -8.7, "HSE06-D3(BJ)": -10.5, "rev-vdW-DF2": -6.1, "RPBE": -2.9, "ωB97M-V on a cluster": -14.0}, "spread_in_decades": 7.9}, {"celsius": 250, "log10_per_second": {"r²SCAN+rVV10": 0.7, "HSE06-D3(BJ)": -0.3, "rev-vdW-DF2": 2.2, "RPBE": 4.0, "ωB97M-V on a cluster": -2.3}, "spread_in_decades": 4.5}, {"celsius": 600, "log10_per_second": {"r²SCAN+rVV10": 5.8, "HSE06-D3(BJ)": 5.2, "rev-vdW-DF2": 6.7, "RPBE": 7.8, "ωB97M-V on a cluster": 4.0}, "spread_in_decades": 2.7}]}]}, "notes": ["A separate search over sites and conformers found no product of this equation alone that lies more than 0.05 eV below this path's."], "states": {"about": "All of these are r²SCAN+rVV10's, unless a key names another method. An atom's number is its place in the cell, and a bonded neighbour is any atom within about 1.3 times the sum of the covalent radii, which at a saddle can be a mere contact. Energies count from the surface before the step, with any arriving gas far away. An imaginary wavenumber is from DFT's curvature along a direction that the optimiser's model gave, so its size is roughly a lower limit. Stiff vibrations are the harmonic ones above 1300 cm⁻¹, of the atoms around the reacting bonds alone. A slab's gap and edges are those of the whole thin slab at its k-points, surface states and underside included, so they aren't the material's own. Those points omit Γ, so they can overstate even the slab's gap, and serve only to compare states. Where a molecule has no bound empty level, its LUMO is a state of its box. The dipole is the whole cell's, and is positive where its positive end is on top. Bader's charges are left out where their basins were doubtful, and on a slab with covalent bonds between like atoms, where their signs can mislead. Hirshfeld's are on another scale, and are usually several times smaller. ", "in_order": [{"state": "the surface before the step", "is": "a minimum", "lengths_Å": {"Ge49–Ge55": 2.43}, "stiff_vibrations_per_cm": [2039, 2040, 2044, 2064], "bonded_neighbours_Å": {"Ge49": "H73 1.54, Ge55 2.43, Ge57 2.43, Ge45 2.44", "Ge55": "H79 1.54, Ge49 2.43, Ge53 2.43, Ge38 2.44"}, "hirshfeld_charges_e": {"Ge49": 0.06, "Ge55": 0.06}, "gap_eV": {"r²SCAN+rVV10": 2.13, "HSE06-D3(BJ)": 2.47}, "band_edges_from_the_vacuum_eV": {"r²SCAN+rVV10": {"highest_filled": -4.97, "lowest_empty": -2.84}, "HSE06-D3(BJ)": {"highest_filled": -5.14, "lowest_empty": -2.67}}, "dipole_e_Å": -0.01}, {"state": "the arriving gas", "is": "a molecule of HCl", "lengths_Å": {"Cl85–H86": 1.28}, "stiff_vibrations_per_cm": [2979], "bonded_neighbours_Å": {"Cl85": "H86 1.28", "H86": "Cl85 1.28"}, "hirshfeld_charges_e": {"Cl85": -0.11, "H86": 0.11}, "homo_lumo_gap_eV": {"r²SCAN+rVV10": 7.79, "HSE06-D3(BJ)": 8.3}}, {"state": "the path's start", "is": "a minimum", "energy_eV": -0.15, "lengths_Å": {"Ge49–Cl85": 4.0, "Ge55–H86": 2.94, "Cl85–H86": 1.29, "Ge49–Ge55": 2.43}, "stiff_vibrations_per_cm": [1964, 2054, 2061, 2068, 2787], "bonded_neighbours_Å": {"Ge49": "H73 1.54, Ge57 2.43, Ge55 2.43, Ge45 2.44", "Ge55": "H79 1.56, Ge49 2.43, Ge53 2.43, Ge38 2.44", "Cl85": "H86 1.29", "H86": "Cl85 1.29"}, "hirshfeld_charges_e": {"Ge49": 0.05, "Ge55": 0.06, "Cl85": -0.1, "H86": 0.08}, "gap_eV": {"r²SCAN+rVV10": 2.13, "HSE06-D3(BJ)": 2.47}, "dipole_e_Å": -0.21}, {"state": "the saddle", "is": "a saddle", "energy_eV": 1.76, "lengths_Å": {"Ge49–Cl85": 2.75, "Ge55–H86": 1.71, "Cl85–H86": 2.0, "Ge49–Ge55": 3.01}, "angles_deg": {"H86–Cl85–Ge49": 39, "Ge55–Ge49–Cl85": 75, "Cl85–H86–Ge55": 142, "Ge49–Ge55–H86": 29}, "imaginary_wavenumber_per_cm": 451, "stiff_vibrations_per_cm": [1474, 2059, 2081, 2092, 2109], "bonded_neighbours_Å": {"Ge49": "H73 1.53, H86 1.74, Ge57 2.41, Ge45 2.51, Ge55 3.01, Cl85 2.75", "Ge55": "H79 1.54, H86 1.71, Ge53 2.41, Ge38 2.44, Ge49 3.01", "Cl85": "Ge49 2.75", "H86": "Ge55 1.71, Ge49 1.74"}, "hirshfeld_charges_e": {"Ge49": 0.17, "Ge55": 0.12, "Cl85": -0.34, "H86": -0.04}, "gap_eV": {"r²SCAN+rVV10": 1.67, "HSE06-D3(BJ)": 2.07}, "dipole_e_Å": -0.7}, {"state": "the path's end", "is": "a minimum", "energy_eV": 0.4, "lengths_Å": {"Ge49–Cl85": 2.2, "Ge55–H86": 1.52, "Cl85–H86": 2.7, "Ge49–Ge55": 3.74}, "stiff_vibrations_per_cm": [2063, 2080, 2081, 2092, 2133], "bonded_neighbours_Å": {"Ge49": "H73 1.54, Cl85 2.20, Ge57 2.44, Ge45 2.46", "Ge55": "H86 1.52, H79 1.54, Ge38 2.41, Ge53 2.42", "Cl85": "Ge49 2.20", "H86": "Ge55 1.52"}, "hirshfeld_charges_e": {"Ge49": 0.15, "Ge55": 0.1, "Cl85": -0.13, "H86": -0.07}, "gap_eV": {"r²SCAN+rVV10": 2.05, "HSE06-D3(BJ)": 2.41}, "dipole_e_Å": -0.2}]}, "structures": {"about": "Positions in Å of the reacting groups and the atoms that hold them, with the vacuum along +z. The minima and saddles are r²SCAN+rVV10's. The slab is periodic in its plane, so two bonded atoms may be printed a cell apart.", "the path's start": "Ge38 4.00 4.25 13.22; Ge45 6.00 0.00 13.23; Ge49 6.01 1.42 15.22; Ge53 2.00 1.43 15.21; Ge55 4.01 2.80 15.18; Ge57 8.01 2.82 15.21; H73 5.99 0.52 16.47; H79 3.99 3.73 16.43; Cl85 5.89 3.15 18.82; H86 5.12 3.43 17.83", "the saddle": "Ge38 4.04 4.24 13.19; Ge45 5.95 0.09 13.29; Ge49 6.30 1.32 15.45; Ge53 1.96 1.36 15.20; Ge55 3.77 2.94 15.23; Ge57 8.13 2.88 15.25; H73 6.42 0.10 16.38; H79 3.55 3.94 16.38; Cl85 5.94 2.41 17.95; H86 5.04 2.27 16.17", "the path's end": "Ge38 3.94 4.31 13.16; Ge45 6.01 -0.07 13.26; Ge49 6.68 0.86 15.44; Ge53 2.09 1.45 15.22; Ge55 3.77 3.20 15.29; Ge57 8.07 2.85 15.27; H73 7.74 -0.16 15.88; H79 3.21 4.24 16.28; Cl85 5.31 0.58 17.13; H86 5.19 2.90 15.77"}, "run_times": ["search for the step's paths with the learned potential PET-MAD and D3(BJ) (86 atoms): 1,466 s on 16 vCPUs (AMD EPYC).", "starts for a second search with the learned potential PET-MAD and D3(BJ) (86 atoms): 224 s on 8 vCPUs (AMD EPYC).", "searches for saddles and their ends with a learned potential, and not DFT (86 atoms): 33 s on one shared H100.", "single points on a second search's paths with the learned potential PET-MAD and D3(BJ) (86 atoms): 33 s on 4 vCPUs (AMD EPYC).", "search for the lowest product with the learned potential PET-MAD and D3(BJ) (86 atoms): 211 s on 16 vCPUs (AMD EPYC).", "first guesses at the step's saddles with the learned potential PET-MAD and D3(BJ) (86 atoms): 212 s on 16 vCPUs (AMD EPYC).", "relaxations with a learned potential, and not DFT (86 atoms): 31 s on one shared H100.", "checks of the proposed structures with the learned potential PET-MAD and D3(BJ) (86 atoms): 17 s on 8 vCPUs (Intel Xeon).", "single points of a molecule or a capped cluster in HSE06-D3(BJ), ωB97M-V, r²SCAN+rVV10, in a triple-zeta basis, in PySCF, 4 runs (20 to 22 atoms): 127 to 311 s each on 16 vCPUs (AMD EPYC, Intel Xeon).", "single points of a molecule or a capped cluster in HSE06-D3(BJ), ωB97M-V, r²SCAN+rVV10, in a triple-zeta basis, in PySCF (2 atoms): 6 s on 8 vCPUs (AMD EPYC)."]}